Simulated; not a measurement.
{"formula": "Zn2GaAl4", "space_group": "R-3m", "property": "orbital make-up of the electronic states", "method": {"name": "r²SCAN, with Löwdin's projections of the states", "program": "our DFT code", "known_error": "In our tests on 61 crystals, our DFT code and VASP agreed within 0.05 eV on a centre and 1 point on a share nine times in ten, but another choice of orbitals often changes a share by 10 to 60% of itself, and typically moves a centre by 0.1 eV, or by 0.3 for an early metal's d and 0.7 for a metal's p."}, "notes": ["Our DFT code projects the states on free atoms' orbitals, made orthogonal by Löwdin's method, and our own script averages over energy, so counts and shares are approximate.", "A shell's centre is the mean energy of the middle 80% of its filled states, over all its element's atoms, and its marks are the means around their 10% and 90% points. Its count includes its share of the bonds, so a formally empty shell has one too.", "In our tests against measurement (in arXiv:1505.05245 and arXiv:2007.11150), r²SCAN put the d states of Zn and Cd 1.6 to 3.2 eV too high.", "Energies are from the Fermi level, and states are counted down to −17 eV. A shell may have gaps between its marks, so its centre is a mean and needn't be a level. Weight in a distant band can pull a mark far out, and the centre too.", "Densities of states are of both spins, and are converged to about 5%, except beside narrow peaks and in dips. Those at the Fermi level are averaged over about 0.1 eV, so beside a steep edge they take in its tail."], "caution": "Some of these results are doubtful; see the notes after them.", "structure": {"cell": {"a": 2.814, "c": 48.07}, "sites": [["Zn", "6c", 0, 0, 0.4293], ["Ga", "3a", 0, 0, 0], ["Al", "6c", 0, 0, 0.1426], ["Al", "6c", 0, 0, 0.2841]], "relaxed_in": "r²SCAN", "starting_structure": "a calculated one from the Alexandria database"}, "values": {"filled_shells": {"Zn 3d": {"electrons_per_atom": 9.9, "centre_eV": -7.94, "lower_mark_eV": -8.4, "upper_mark_eV": -7.4}, "Ga 4s": {"electrons_per_atom": 1.2, "centre_eV": -5.63, "lower_mark_eV": -10.9, "upper_mark_eV": -1.1}, "Ga 4p": {"electrons_per_atom": 2.0, "centre_eV": -4.72, "lower_mark_eV": -9.9, "upper_mark_eV": -0.8}, "Al 3p": {"electrons_per_atom": 2.3, "centre_eV": -4.62, "lower_mark_eV": -9.1, "upper_mark_eV": -1.0}}, "states_at_the_fermi_level_per_eV_per_atom": 0.32, "mean_states_per_eV_per_atom_in_ranges_from_the_fermi_level": {"−1.5 to 0 eV": 0.31, "−0.3 to 0 eV": 0.33, "0 to 0.3 eV": 0.34, "0 to 1.5 eV": 0.36}, "shares_at_the_fermi_level_percent": {"Al 3p": 43, "Ga 4p": 11, "Ga 4s": 5, "Zn 3d": 1, "the rest": 40}, "states_at_the_fermi_level_per_eV_per_atom_of_its_element": {"Zn 3d": 0.013, "Ga 4s": 0.12, "Ga 4p": 0.24, "Al 3p": 0.24}}, "ground_state": {"method": "r²SCAN", "program": "our DFT code", "energy_above_hull_meV_per_atom": 50, "magnetic_order": "none"}, "notes_on_the_results": {"notes": ["Within 1.5 eV of the Fermi level the density of states, per eV and atom and averaged over about 0.1 eV, is highest (0.37) at the upper end of that range. Within 1.5 eV of the Fermi level it is lowest (0.29) at −1.40 eV.", "The rest of the states lies in shells that aren't named, such as most elements' outer s, or in no orbital, as between the atoms. At the Fermi level it is so large that the named shells are a poor description. Most metals' empty p shells aren't projected on, so their neighbours' counts and shares take in part of that weight."]}, "run_times": {"this_property": ["Our DFT code, r²SCAN single point with density of states (7 atoms, 14×14×14 k-mesh, 27×27×27 k-mesh for the density of states): 29 s on 16 vCPUs (AMD EPYC)."]}}